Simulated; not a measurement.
{"formula": "YBiO2Br2", "space_group": "P4mm", "property": "refractive index and optical absorption", "method": {"name": "r²SCAN with spin–orbit coupling, by independent particles, with the shift that would give HSE06's gap without the coupling, and without excitons, local fields or phonons", "program": "dft", "known_error": "In our tests it missed 15 measured gaps of compounds of Tl, Pb or Bi by 0.4 eV on average, mostly too low, and eight refractive indices were 4% too high."}, "notes": ["Each transition is smeared by 0.1 eV, which limits how well an onset is placed.", "Local fields would lower the index and the absorption most for light polarised perpendicular to its layers. In our tests on four layered semiconductors, that index less the one within the layers was 0.2 to 0.6 too high, so a large birefringence may be half the real one, and a small one many times too small or of the wrong sign.", "The remaining notes are on the crystal's structure and ground state.", "Without spin–orbit coupling, a wide gap in r²SCAN+rVV10 of an oxide of Bi is typically within about 10% of the measured edge of absorption.", "With spin–orbit coupling a gap in r²SCAN+rVV10 is usually too narrow, so it needn't be nearer the real one than the gap without."], "caution": "The crystal's structure or ground state is in some doubt; see the notes after the results.", "structure": {"cell": {"a": 3.877, "c": 8.125}, "sites": [["Y", "1a", 0, 0, 0], ["Bi", "1b", 0.5, 0.5, 0.2921], ["O", "2c", 0.5, 0, 0.1398], ["Br", "1a", 0, 0, 0.4929], ["Br", "1b", 0.5, 0.5, 0.81]], "relaxed_in": "r²SCAN+rVV10", "starting_structure": "a calculated one from the Open Quantum Materials Database"}, "values": {"refractive_index_at_long_wavelengths": 2.28, "electronic_permittivity": 5.18, "refractive_index_at_589_nm": 2.38, "refractive_index_at_589_nm_by_polarisation": {"across c": 2.44, "along c": 2.27}, "birefringence_at_long_wavelengths": 0.147, "birefringence_at_589_nm": 0.171, "abbe_number": 16, "onset_of_direct_absorption_at_1_per_μm_eV": 3.43, "onset_above_band_gap_eV": 0.44, "onset_of_direct_absorption_at_10_per_μm_eV": 3.92, "direct_absorption_at_589_nm_per_μm": 0, "efficiency_of_an_ideal_solar_cell_0.5_μm_thick_by_direct_absorption_percent": 1.4}, "ground_state": {"method": "r²SCAN+rVV10", "program": "dft", "energy_above_hull_meV_per_atom": 18, "magnetic_order": "none"}, "notes_on_the_results": {"notes": ["Every transition is moved up by 0.55 eV, which without the coupling would make the least direct gap 3.79 eV, as in HSE06. The coupling narrows r²SCAN's least direct gap by 0.47 eV, to 2.77 eV, which the shift makes 3.32 eV. It narrows r²SCAN's band gap by 0.45 eV, and the same change turns the 3.44 eV in HSE06 into 3.00 eV.", "Some polarisation reaches 1 per μm at 3.36 eV, and at 3.50 eV all of them do, a spread of 0.14 eV. By axis, it is first reached at 3.50 eV across c and 3.36 eV along c.", "Up to 10 eV, the mean ε₂, smoothed by 0.1 eV, has peaks of 4.7 at 4.3 eV and 7.6 at 7.1 eV.", "Sunlight (AM1.5G) offers 1.9 mA/cm² above the band gap of 3.00 eV, of which a film 500 nm thick on a mirror, with no reflection at its front, absorbs 0.6 by direct transitions. With only the radiative loss of a perfect absorber with that gap, a film's efficiency would be 1.4%. With so indirect a gap a real film also absorbs with a phonon's help, as silicon does, and could be far more efficient.", "Without the coupling, by the same functional and shift, absorption would reach 1 per μm at 3.93 eV, which is 0.49 eV above its band gap of 3.44 eV; the spread between polarisations would be 0.30 eV; the index at 589 nm would be 2.31; the Abbe number would be 21.6; a film's efficiency would be 0.1%.", "The remaining notes are on the crystal's structure and ground state.", "The crystal lies 18 meV per atom above another structure of this formula, one from our own calculations in space group P2_1/m."]}, "run_times": {"this_property": ["r²SCAN single point, 2 runs (6 atoms): 8 s (72 k-points) and 16 s (294 k-points) on 4 vCPUs (Intel Xeon).", "r²SCAN single point with band energies, 2 runs (6 atoms, 72 k-points): 11 s (bands at 20 k-points) and 19 s (bands at 71 k-points) on 4 vCPUs (Intel Xeon).", "HSE06 single point with band energies (6 atoms, 72 k-points, bands at 4 k-points): 16 s on 16 vCPUs (Intel Xeon).", "r²SCAN+SOC single point with band energies (6 atoms, 72 k-points, with a search for the band edges over many further k-points): 9 s on 16 vCPUs (Intel Xeon).", "r²SCAN+SOC single point with independent-particle optics (6 atoms, 128 k-points, 27,648-point k-mesh for the optics, 112 bands): 18 min on 16 vCPUs (Intel Xeon).", "r²SCAN single point with independent-particle optics (6 atoms, 128 k-points, 27,648-point k-mesh for the optics, 56 bands): 2.2 min on 16 vCPUs (Intel Xeon).", "r²SCAN single point with independent-particle optics (6 atoms, 128 k-points, 56 bands, k·p interpolation between the k-points): 60 s on 4 vCPUs (Intel Xeon).", "Together these used 5.6 vCPU-hours."]}}